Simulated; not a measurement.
{"formula": "K2Sr3I8", "space_group": "C2/m", "property": "relaxed structure and formation energy", "method": {"name": "r²SCAN+rVV10", "program": "our DFT code"}, "notes": ["A learned potential took the relaxation's first steps, and DFT finished it. No distortion of lower symmetry was looked for, except any that an order of spins or orbitals brings, so the crystal may be unstable against one.", "The values with spin–orbit coupling rest on a further run, with no atom moved. All the others leave it out. In our tests on six compounds, our DFT code and VASP differed by 0.01 eV per atom on average in the coupling's effect on the formation energy.", "The hull is built from a list of measured and predicted phases of these elements, in the same method. Most of those were relaxed by a learned potential and then loosely by DFT, which in a few left the potential's cell as it was.", "A label such as Sr1 counts that element's sites, in the structure's order.", "The formation energy is relative to bcc K, fcc Sr (ferromagnetic in r²SCAN+rVV10, unlike the real metal; the moments lower that metal by about 8 meV per Sr atom) and solid I₂.", "Our list of phases has no other structure of this formula, so none was compared.", "The gap of a halide in r²SCAN+rVV10 is typically 25 to 35% too narrow, by our tests.", "With spin–orbit coupling a gap in r²SCAN+rVV10 is usually too narrow, so it needn't be nearer the real one than the gap without."], "values": {"formation_energy_eV_per_atom": -1.839, "energy_above_hull_meV_per_atom": 41, "cohesive_energy_eV_per_atom": 3.32, "band_gap_eV": 4.58, "gap_is_direct": false, "least_direct_gap_eV": 4.63, "density_g_per_cm3": 3.57, "volume_Å3_per_atom": 48.5, "magnetic_order": "none", "formation_energy_with_spin_orbit_eV_per_atom": -1.822, "band_gap_with_spin_orbit_eV": 4.33, "least_direct_gap_with_spin_orbit_eV": 4.36, "dimensions_of_bonding": 3, "is_polar": false, "nearest_neighbours_Å": {"Sr–I": 3.23, "K–I": 3.48}, "neighbours": {"K": "6 I at 3.48 to 3.62 Å [KI₆ trigonal prism]", "Sr1": "6 I (4 at 3.25 and 2 at 3.29 Å) [SrI₆ octahedron]", "Sr2": "6 I (2 at 3.23, 2 at 3.27 and 2 at 3.34 Å) [SrI₆ octahedron, angles 85 to 95°]", "I1": "3 Sr (1 at 3.29 and 2 at 3.34 Å) and 1 K at 3.62 Å", "I2": "2 Sr at 3.23 Å and 1 K at 3.48 Å", "I3": "2 Sr at 3.25 and 3.27 Å and 2 K at 3.49 and 3.56 Å"}, "lowest_mixture_of_other_formulas": [{"formula": "KSr2I5", "space_group": "P2_1/c", "share_of_atoms": 0.923, "formation_energy_eV_per_atom": -1.896, "structure_is_from": "the Materials Project"}, {"formula": "KI", "space_group": "Fm-3m", "share_of_atoms": 0.077, "formation_energy_eV_per_atom": -1.693, "structure_is_from": "the Materials Project"}], "energy_above_that_mixture_meV_per_atom": 41}, "structure": {"cell": {"a": 17.242, "b": 9.481, "c": 8.135, "beta": 108.51}, "sites": [["K", "4i", 0.2616, 0, 0.8404], ["Sr", "2a", 0, 0, 0], ["Sr", "4h", 0, 0.2603, 0.5], ["I", "4i", 0.1112, 0, 0.4121], ["I", "4i", 0.3802, 0, 0.5653], ["I", "8j", 0.1144, 0.2381, 0.9051]], "relaxed_in": "r²SCAN+rVV10", "before_relaxation": {"source": "a calculated one from the Alexandria database", "space_group": "C2/m", "cell": {"a": 17.494, "b": 9.756, "c": 8.336, "beta": 108.56}, "sites": [["K", "4i", 0.2674, 0, 0.8462], ["Sr", "2a", 0, 0, 0], ["Sr", "4h", 0, 0.2585, 0.5], ["I", "4i", 0.1084, 0, 0.4095], ["I", "4i", 0.3844, 0, 0.5665], ["I", "8j", 0.1141, 0.2309, 0.8991]]}}, "notes_on_the_results": {"notes": ["Through its 6 I, each Sr shares edges with 4 Sr. That count leaves out K.", "The relaxed crystal is itself among the listed phases, one from Alexandria.", "No moments survive from a start with parallel spins.", "The band gap is indirect, from a point near k = (0.22, 0.42, −0.37) to Γ. The least direct gap lies at Γ. Here k is in the reciprocal axes of the conventional cell."], "on_the_method": {"known_error": "On compounds with a large volume per atom in our tests, it missed measured formation enthalpies by 0.06 eV per atom and volumes by 1.7% on average. Its competing phases and elements may have used any of our builds. Put on one zero, their energies agreed within 0.13 meV per atom in nine of ten, but about one magnetic run in fifty ended in another state."}}, "run_times": {"relaxation_and_ground_state": ["The learned potential PET-MAD, first guess at the structure, which DFT may not use (13 atoms): 13 s on 4 vCPUs (Intel Xeon).", "Our DFT code, r²SCAN+rVV10 single point (13 atoms, 24 k-points, spin-polarised): 13 s on 16 vCPUs (Intel Xeon).", "Our DFT code, r²SCAN+rVV10 single point (13 atoms, 12 k-points): 8 s on 4 vCPUs (AMD EPYC).", "Our DFT code, r²SCAN+rVV10 relaxation, 2 runs (13 atoms): 9 s (24 k-points, 6 steps) and 15 s (72 k-points, 2 steps) on 16 vCPUs.", "Our DFT code, r²SCAN+rVV10 single point with band energies, 3 runs (13 atoms, 24 k-points): from 6 s (bands at 15 k-points) to 25 s (bands at 60 k-points) on 16 vCPUs, summing to 39 s.", "Our DFT code, r²SCAN+rVV10+SOC single point with band energies, 2 runs (13 atoms, 12 k-points): 14 s (bands at 12 k-points) and 17 s (with a search for the band edges over many further k-points) on 16 vCPUs (AMD EPYC).", "Together these used 30 vCPU-minutes."]}}